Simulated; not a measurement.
{"formula": "Mg4Pt5Sb4", "space_group": "R3m", "property": "optical response and colour of a metal", "method": {"name": "r²SCAN", "program": "dft", "known_error": "In our tests on 21 metals, its reflectance near 633 nm missed the measured one by 4 percentage points in the median, but by 19 to 28 in copper, TiN and AuAl₂, and in an earlier test by 38 in VN."}, "notes": ["The spectrum is that of independent particles, without local fields or spin–orbit coupling. The free electrons' damping isn't calculated, but taken as 0.1 eV. The transitions between bands are smeared by 0.1 eV, and their lifetimes, which would smooth peaks and dips, are left out.", "A reflectance is a flat surface's at normal incidence, and the colour is that of its mirror reflection in daylight. They and ε are means over polarisations. The film is free-standing and has that mean ε, and the sunlight is AM1.5G. The sphere is far smaller than the wavelength, and a value for a range is a mean over photon energy. The dip is the lowest clear local minimum from 390 to 750 nm, and its place is only rough.", "The lowest plasmon is taken as the first energy at which ε₁ rises through zero with an ε₂ under 2, or under 5 if that zero is sharp. The strongest peak of energy loss can lie far higher. Over 8 eV ε₁ often grazes zero, so the plasmon can be many eV wide, and another zero could have counted. Its energy hasn't been tested against measurement."], "structure": {"cell": {"a": 4.497, "c": 44.091}, "sites": [["Mg", "3a", 0, 0, 0], ["Mg", "3a", 0, 0, 0.2449], ["Mg", "3a", 0, 0, 0.4954], ["Mg", "3a", 0, 0, 0.747], ["Pt", "3a", 0, 0, 0.0604], ["Pt", "3a", 0, 0, 0.3133], ["Pt", "3a", 0, 0, 0.5588], ["Pt", "3a", 0, 0, 0.8083], ["Pt", "3a", 0, 0, 0.9327], ["Sb", "3a", 0, 0, 0.1222], ["Sb", "3a", 0, 0, 0.374], ["Sb", "3a", 0, 0, 0.6236], ["Sb", "3a", 0, 0, 0.8694]], "relaxed_in": "r²SCAN", "starting_structure": "a calculated one from the Open Quantum Materials Database"}, "values": {"unscreened_plasma_energy_of_free_electrons_eV": 4.04, "least_unscreened_plasma_energy_over_polarisations_eV": 3.07, "polarisation_of_plasmon_and_onset": "across c", "lowest_plasmon_eV": 15.42, "interband_onset_eV": null, "reflectance_percent": {"450 nm": 41, "550 nm": 38, "633 nm": 46, "650 nm": 46}, "permittivity_at_633_nm": {"ε1": -1.1, "ε2": 11}, "dip_in_reflectance": {"wavelength_nm": 510, "reflectance_percent": 36}, "interband_ε2": {"0.5 eV": 85, "0.75 eV": 39, "1 eV": 32, "1.25 eV": 20, "1.5 eV": 13, "2 eV": 10, "3 eV": 12, "5 eV": 8.4}, "plasmonic_quality_−ε1/ε2_at_633_nm": 0.1, "colour_CIELAB": {"L*": 69, "a*": 7, "b*": -1, "C*": 7}, "sunlight_absorbed_by_an_opaque_piece_percent": 43, "daylight_through_a_10_nm_film_percent": 41, "width_of_hyperbolic_range_eV": 0.0, "absorption_of_a_small_sphere_in_water_um2_per_um3": {"400 to 700 nm": 19, "700 to 1350 nm": 7.8}, "mean_interband_ε2_from_800_to_2500_nm": 32}, "ground_state": {"method": "r²SCAN", "program": "dft", "energy_above_hull_meV_per_atom": 73, "magnetic_order": "none"}, "notes_on_the_results": {"notes": ["The free electrons' plasma energy is 4.04 eV (4.4 across c and 3.1 along c). The plasmon is given for light polarised across c, where the crystal conducts best. That polarisation's ε₁ first rises through zero at 2.08 eV, but with an ε₂ of 9.7 that is too damped to count as a plasmon. The lowest zero that is sharp, or has little loss, is the plasmon at 15.42 eV.", "Up to 8 eV, the mean ε₂ of the transitions between bands has local peaks of 13 at 3.2 eV and 7.4 at 7.2 eV. For light polarised across c, the ε₂ of the transitions between bands is already over 1 at 0.3 eV, the lowest energy that is looked at, so no onset is given. A clear window, in which it stays under 1 just above the plasmon, is looked for only where the plasmon lies under 5 eV.", "Between 0.5 and 5 eV, a small sphere of it in water absorbs with its most prominent peak at 2.16 eV, where its cross-section for each volume is 20 μm² per μm³ and ε is 0.01 + 10i for the polarisation that absorbs most. By 5 eV that cross-section has risen further, to 58. The sphere's plasmon needs ε₁ near −3.5 and a small ε₂.", "From 3.08 eV to 3.81 eV, ε₁ is negative for one polarisation and positive for another, and that is the widest of several such stretches. But to count as hyperbolic it has to be larger in size than ε₂ in both, and no such range is 0.05 eV wide. Within that stretch it comes nearest at 3.34 eV, where ε is 1.5 + 13i across c and −1.3 + 12i along c."]}, "run_times": {"this_property": ["r²SCAN single point with independent-particle optics (13 atoms, 256 k-points, 197 bands, k·p interpolation between the k-points): 3.1 min on 4 vCPUs (Intel Xeon)."]}}